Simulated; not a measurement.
{"series": "O₂ molecules in amorphous Ga–Zn oxide (Ga:Zn = 2:1)", "what_changes": "the site", "about": "These values are gathered from the members' own records, and the series may have further members that aren't given here. A pair of members is compared in the methods that have both. The methods disagree on it if two put it in opposite orders, each by more than any stated margin, and it's otherwise too close to tell if one is within that margin. Signs are counted likewise. A percentage is null where the mean size is within the margin. Agreement between methods doesn't show that they're right.", "quantities": [{"quantity": "the barrier of the lowest hop found at charge 0 (O₂ moves to another place), in eV", "methods_and_checks": ["Plane-wave PAW DFT in our DFT code, in periodic amorphous cells of about 72 metal atoms that a learned potential quenched and r²SCAN relaxed. r²SCAN found the structures, and the hybrids are single points there. DD-PBE0 has 1/ε∞ of exact exchange, and HISS is a double range-separated hybrid. Each site is an O that was chosen beside its cell's widest void. \"HSE06, relaxed\" is no single point, but has each structure converged again in HSE06. At each charge DFT relaxed starting structures about the site. Where a first round of those gave a form of the wanted sort, with an even number of electrons, a learned potential proposed more. The lowest form of that sort was taken, which needn't be the lowest in the cell. Where hops were searched, it then settled, step by step, into any lower minimum that it reaches with its charge kept, either over less than 0.2 eV or, if that minimum is no hop away, by a way no higher than its lowest hop. The film wasn't annealed about it. The two added O stay bonded: as a molecule at 0, a superoxide at −1 and a peroxide at −2. Unlike other even forms, the molecule was relaxed with spin, as a triplet, and has to keep at least 1.4 of its spin of 2 on its own atoms. Two separate added O may lie lower, and so may the charge −4, as two oxide ions. The first starts lay within about 3.5 Å of the chosen O, and were followed wherever they relaxed to. No dispersion correction was added, which would lower a molecule's energy in the film. Its turning and rattling are treated as harmonic vibrations, which is crude in a wide void. A hop moves the defect by over 1.5 Å, or changes which anions are bonded to each other. It keeps its charge all the way, and in r²SCAN has a barrier back of at least 0.15 eV. Ways on which the charge leaves for a band weren't aimed at, and don't count. A hop may only cross the void that it's in, and leaving that can take several times as much, so the lowest doesn't show how mobile it is. It starts beside its cell's widest void, so the barriers to leaving that are probably higher than those between narrower places. Only the triplet's moves to other voids were aimed at, and at most sites only to those in which the molecule has at least 1.6 of its spin. That shuts out narrow voids, and any where it shares its spin with the film's O. A way counts if it keeps 1.4 at every minimum, though it may have less at a saddle. Splitting, or bonding to the film's O as a singlet, may be easier. A hop's barrier is r²SCAN's highest saddle over the start, with no zero-point energy or correction for images. Where it has several, those within 0.1 eV of that one were tested too, and some lower ones, as where its prefactor is large. Its rate adds the waiting time over any of them that lengthens the wait by a quarter or more in some method. An untested one may still be the slowest. A rate is along that one way, and counts no time in any minimum but the start. A hop's end may fall further. A single hop may be undone, so these aren't the activation energies of diffusion. A hop is a site's lowest of its sort in r²SCAN, even where the defect would sooner ionise. A site has no value where none of that sort was converged, and may have none where its search suggests a lower one, so those that have one needn't be typical. Nor has it one in a method in which the hop is shallow, with a filled level at its start or a counted saddle over the conduction edge or within 0.3 eV of it. Of a site's hops that end with the same sort of bonds among anions, only the lowest counts, and none does where a lower way was left unjoined. At 14 sites of seven such defects in two compositions, r²SCAN's search was repeated with about twice the starts and paths. Two, of F and Cl in an O's place, found lower starts and hadn't ended. Of the others' 14 lowest barriers, eight stayed within 0.05 eV, and six fell, by 3 to 23%, so a lower hop is often missed. Converged again in cells four times as large, in r²SCAN at the lower cutoff, 13 barriers moved by 0.06 eV (root mean square; 4% of their mean), and one of them by about 20%. Another, which moves 26 atoms, didn't converge there. At the same structures, 94 r²SCAN barriers, none of them O₂'s, differed in VASP by 0.05 eV (root mean square; 4% of their mean), and the oxide ion's by 9%. Against the RPA at the same structures, 131 barriers of F, Cl, N₂ and the oxide ion differed by 8% in r²SCAN, 4% in HSE06, 5% in DD-PBE0 and 14% in HISS (root mean squares, over their mean of 1.3 eV). These defects' prefactors weren't tested, and nor was the harmonic approximation. We know of no measured barrier or rate that is surely this defect's, so these values are unchecked."], "members": [{"member": "cell 1, site 148", "note": "With electrons at the conduction edge, in some method it may sooner change its charge.", "r²SCAN": 1.16, "HSE06": 1.32, "DD-PBE0": 1.26, "HISS": 1.19, "HSE06, relaxed": 1.31}, {"member": "cell 2, site 85", "note": "With electrons at the conduction edge, in some method it may sooner change its charge.", "r²SCAN": 0.44, "HSE06": 0.39, "DD-PBE0": 0.38, "HISS": 0.38, "HSE06, relaxed": 0.43}, {"member": "cell 3, site 163", "note": "With electrons at the conduction edge, in some method it may sooner change its charge.", "r²SCAN": 2.42, "HSE06": 2.5, "DD-PBE0": 2.51, "HISS": 2.6}, {"member": "cell 4, site 164", "note": "With electrons at the conduction edge, in some method it may sooner change its charge.", "r²SCAN": 1.49, "HSE06": 1.61, "DD-PBE0": 1.62, "HISS": 1.67}, {"member": "cell 5, site 141", "note": "With electrons at the conduction edge, in some method it may sooner change its charge.", "r²SCAN": 2.6, "HSE06": 2.84, "DD-PBE0": 2.83, "HISS": 2.84, "HSE06, relaxed": 2.83}, {"member": "cell 6, site 140", "note": "With electrons at the conduction edge, in some method it may sooner change its charge.", "r²SCAN": 0.69, "HSE06": 0.74, "DD-PBE0": 0.74, "HISS": 0.75, "HSE06, relaxed": 0.74}, {"member": "cell 7, site 84", "note": "With electrons at the conduction edge, in some method it may sooner change its charge.", "r²SCAN": 1.51, "HSE06": 1.74, "DD-PBE0": 1.85, "HISS": 2.13, "HSE06, relaxed": 1.75}, {"member": "cell 8, site 104", "note": "With electrons at the conduction edge, in some method it may sooner change its charge.", "r²SCAN": 0.6, "HSE06": 0.57, "DD-PBE0": 0.55, "HISS": 0.5, "HSE06, relaxed": 0.59}], "agreement": {"margin": 0.05, "all methods": {"on_each_member's_sign": {"agree": 8, "disagree": 0}, "on_each_pair's_order": {"agree": 27, "disagree": 0, "too_close_to_tell": 1}}, "HSE06 against r²SCAN": {"on_each_member's_sign": {"agree": 8, "disagree": 0}, "on_each_pair's_order": {"agree": 27, "disagree": 0, "too_close_to_tell": 1}, "mean_difference": 0.1, "mean_absolute_difference_as_percent_of_the_mean_size": 8.8, "mean_absolute_difference_in_changes_between_members_as_percent_of_their_mean_size": 13.7}, "DD-PBE0 against r²SCAN": {"on_each_member's_sign": {"agree": 8, "disagree": 0}, "on_each_pair's_order": {"agree": 27, "disagree": 0, "too_close_to_tell": 1}, "mean_difference": 0.104, "mean_absolute_difference_as_percent_of_the_mean_size": 9.6, "mean_absolute_difference_in_changes_between_members_as_percent_of_their_mean_size": 16.5}, "HISS against r²SCAN": {"on_each_member's_sign": {"agree": 8, "disagree": 0}, "on_each_pair's_order": {"agree": 27, "disagree": 0, "too_close_to_tell": 1}, "mean_difference": 0.144, "mean_absolute_difference_as_percent_of_the_mean_size": 13.5, "mean_absolute_difference_in_changes_between_members_as_percent_of_their_mean_size": 26.3}, "HSE06, relaxed against r²SCAN": {"on_each_member's_sign": {"agree": 6, "disagree": 0}, "on_each_pair's_order": {"agree": 15, "disagree": 0}, "mean_difference": 0.108, "mean_absolute_difference_as_percent_of_the_mean_size": 9.9, "mean_absolute_difference_in_changes_between_members_as_percent_of_their_mean_size": 14.8}}}, {"quantity": "the level (0/−2) from the conduction edge, in eV", "methods_and_checks": ["Plane-wave PAW DFT in our DFT code, in periodic amorphous cells of about 72 metal atoms that a learned potential quenched and r²SCAN relaxed. r²SCAN found the structures, and the hybrids are single points there. DD-PBE0 has 1/ε∞ of exact exchange, and HISS is a double range-separated hybrid. Each site is an O that was chosen beside its cell's widest void. \"HSE06, relaxed\" is no single point, but has each structure converged again in HSE06. At each charge DFT relaxed starting structures about the site. Where a first round of those gave a form of the wanted sort, with an even number of electrons, a learned potential proposed more. The lowest form of that sort was taken, which needn't be the lowest in the cell. Where hops were searched, it then settled, step by step, into any lower minimum that it reaches with its charge kept, either over less than 0.2 eV or, if that minimum is no hop away, by a way no higher than its lowest hop. The film wasn't annealed about it. The two added O stay bonded: as a molecule at 0, a superoxide at −1 and a peroxide at −2. Unlike other even forms, the molecule was relaxed with spin, as a triplet, and has to keep at least 1.4 of its spin of 2 on its own atoms. Two separate added O may lie lower, and so may the charge −4, as two oxide ions. The first starts lay within about 3.5 Å of the chosen O, and were followed wherever they relaxed to. No dispersion correction was added, which would lower a molecule's energy in the film. Its turning and rattling are treated as harmonic vibrations, which is crude in a wide void. A formation energy has the Fermi level at the same method's conduction edge, counts O from ½O₂ at rest, and has Kumagai and Oba's correction for a charge's images. A level (q/q′) is the Fermi level at which those charges' lowest forms tie. Unless they say otherwise, levels are counted from the same method's conduction edge in the perfect cell, with its atoms at rest, so a positive one is in the band. The valence edge is that cell's highest filled level, and a level under it means that the holes would rather be in the band. Two charges' forms may lie at different places, and what is calculated from both then includes the energy of that move. A site that has no such form, as one that traps nothing, has no value. At 30 sites of ten such defects in three compositions, r²SCAN's search was repeated with up to twice the starts and other random shakes. Of their 55 forms, 51 kept their energy within 0.05 eV. The other four differed by 0.3 to 0.5 eV (20 to 35% of r²SCAN's mean gap), two each way, so a search can miss a lower form. In cells four times as large, relaxed again in r²SCAN at the lower cutoff and with no new search, 55 formation energies moved by 0.13 eV, and 39 levels by 0.12 (root mean squares; both about 9% of that gap). Those of charged added O, of two holes and of two trapped electrons moved by up to 0.5. At the same structures, 16 r²SCAN levels differed in VASP by 0.04 eV, and 47 formation energies by 0.08 (root mean squares; 3 and 6% of that gap). From each method's conduction edge, 27 two-electron levels of added O, and of N, F or Cl in an O's place, lay on average 0.60 eV higher in r²SCAN than in the RPA with G₀W₀'s edge, and 0.42 higher in HSE06 (20 and 14% of G₀W₀'s gap). DD-PBE0's and HISS's differed from the RPA's by 2 and 4% of it (root mean squares). No energy or level of this defect in an amorphous film was compared with a measurement, so those and their trends with composition are unchecked. We found no sound measured energy of a peroxide of In, Ga or Zn. In crystals, the enthalpies of making Li₂O₂, SrO₂ and BaO₂ from their metals' oxides and O₂ were compared with measured ones, at 298 K and with r²SCAN's harmonic modes. HSE06's were too high by 0.29 eV for each added O (a root mean square; 49% of their size), which misses our bar of 0.2 eV, DD-PBE0's by 49%, HISS's by 41% and r²SCAN's by 27%. HSE06's changes between metals were off by 17% of the measured changes, within our bar of 50%. HSE06's gap of amorphous InGaZnO₄ is 21% under measured ones, and DD-PBE0's and HISS's are 8 to 9% over."], "members": [{"member": "cell 1, site 148", "r²SCAN": -0.44, "HSE06": -0.65, "DD-PBE0": -1.17, "HISS": -1.01, "HSE06, relaxed": -0.68}, {"member": "cell 2, site 85", "r²SCAN": -0.86, "HSE06": -1.18, "DD-PBE0": -1.75, "HISS": -1.64, "HSE06, relaxed": -1.18}, {"member": "cell 3, site 163", "r²SCAN": -0.68, "HSE06": -0.92, "DD-PBE0": -1.44, "HISS": -1.29, "HSE06, relaxed": -0.94}, {"member": "cell 4, site 164", "r²SCAN": -0.82, "HSE06": -1.05, "DD-PBE0": -1.6, "HISS": -1.46, "HSE06, relaxed": -1.08}, {"member": "cell 5, site 141", "note": "Its charges' forms lie 5.6 Å apart.", "r²SCAN": -0.41, "HSE06": -0.61, "DD-PBE0": -1.18, "HISS": -1.07, "HSE06, relaxed": -0.63}, {"member": "cell 6, site 140", "note": "Its charges' forms lie 6.3 Å apart.", "r²SCAN": -0.55, "HSE06": -0.81, "DD-PBE0": -1.37, "HISS": -1.22, "HSE06, relaxed": -0.83}, {"member": "cell 7, site 84", "r²SCAN": -0.38, "HSE06": -0.66, "DD-PBE0": -1.21, "HISS": -1.08, "HSE06, relaxed": -0.68}, {"member": "cell 8, site 104", "r²SCAN": -1.25, "HSE06": -1.54, "DD-PBE0": -2.09, "HISS": -1.95, "HSE06, relaxed": -1.56}], "agreement": {"margin": 0.05, "all methods": {"on_each_member's_sign": {"agree": 8, "disagree": 0}, "on_each_pair's_order": {"agree": 24, "disagree": 1, "too_close_to_tell": 3}}, "HSE06 against r²SCAN": {"on_each_member's_sign": {"agree": 8, "disagree": 0}, "on_each_pair's_order": {"agree": 24, "disagree": 0, "too_close_to_tell": 4}, "mean_difference": -0.254, "mean_absolute_difference_as_percent_of_the_mean_size": 37.7, "mean_absolute_difference_in_changes_between_members_as_percent_of_their_mean_size": 14.7}, "DD-PBE0 against r²SCAN": {"on_each_member's_sign": {"agree": 8, "disagree": 0}, "on_each_pair's_order": {"agree": 24, "disagree": 0, "too_close_to_tell": 4}, "mean_difference": -0.802, "mean_absolute_difference_as_percent_of_the_mean_size": 119.1, "mean_absolute_difference_in_changes_between_members_as_percent_of_their_mean_size": 18.1}, "HISS against r²SCAN": {"on_each_member's_sign": {"agree": 8, "disagree": 0}, "on_each_pair's_order": {"agree": 24, "disagree": 1, "too_close_to_tell": 3}, "mean_difference": -0.666, "mean_absolute_difference_as_percent_of_the_mean_size": 98.9, "mean_absolute_difference_in_changes_between_members_as_percent_of_their_mean_size": 22.0}, "HSE06, relaxed against r²SCAN": {"on_each_member's_sign": {"agree": 8, "disagree": 0}, "on_each_pair's_order": {"agree": 24, "disagree": 0, "too_close_to_tell": 4}, "mean_difference": -0.274, "mean_absolute_difference_as_percent_of_the_mean_size": 40.6, "mean_absolute_difference_in_changes_between_members_as_percent_of_their_mean_size": 12.4}}}, {"quantity": "the level (0/−1) from the conduction edge, in eV", "methods_and_checks": ["Plane-wave PAW DFT in our DFT code, in periodic amorphous cells of about 72 metal atoms that a learned potential quenched and r²SCAN relaxed. r²SCAN found the structures, and the hybrids are single points there. DD-PBE0 has 1/ε∞ of exact exchange, and HISS is a double range-separated hybrid. Each site is an O that was chosen beside its cell's widest void. \"HSE06, relaxed\" is no single point, but has each structure converged again in HSE06. At each charge DFT relaxed starting structures about the site. Where a first round of those gave a form of the wanted sort, with an even number of electrons, a learned potential proposed more. The lowest form of that sort was taken, which needn't be the lowest in the cell. Where hops were searched, it then settled, step by step, into any lower minimum that it reaches with its charge kept, either over less than 0.2 eV or, if that minimum is no hop away, by a way no higher than its lowest hop. The film wasn't annealed about it. The two added O stay bonded: as a molecule at 0, a superoxide at −1 and a peroxide at −2. Unlike other even forms, the molecule was relaxed with spin, as a triplet, and has to keep at least 1.4 of its spin of 2 on its own atoms. Two separate added O may lie lower, and so may the charge −4, as two oxide ions. The first starts lay within about 3.5 Å of the chosen O, and were followed wherever they relaxed to. No dispersion correction was added, which would lower a molecule's energy in the film. Its turning and rattling are treated as harmonic vibrations, which is crude in a wide void. A formation energy has the Fermi level at the same method's conduction edge, counts O from ½O₂ at rest, and has Kumagai and Oba's correction for a charge's images. A level (q/q′) is the Fermi level at which those charges' lowest forms tie. Unless they say otherwise, levels are counted from the same method's conduction edge in the perfect cell, with its atoms at rest, so a positive one is in the band. The valence edge is that cell's highest filled level, and a level under it means that the holes would rather be in the band. Two charges' forms may lie at different places, and what is calculated from both then includes the energy of that move. A site that has no such form, as one that traps nothing, has no value. At 30 sites of ten such defects in three compositions, r²SCAN's search was repeated with up to twice the starts and other random shakes. Of their 55 forms, 51 kept their energy within 0.05 eV. The other four differed by 0.3 to 0.5 eV (20 to 35% of r²SCAN's mean gap), two each way, so a search can miss a lower form. In cells four times as large, relaxed again in r²SCAN at the lower cutoff and with no new search, 55 formation energies moved by 0.13 eV, and 39 levels by 0.12 (root mean squares; both about 9% of that gap). Those of charged added O, of two holes and of two trapped electrons moved by up to 0.5. At the same structures, 16 r²SCAN levels differed in VASP by 0.04 eV, and 47 formation energies by 0.08 (root mean squares; 3 and 6% of that gap). From each method's conduction edge, 27 two-electron levels of added O, and of N, F or Cl in an O's place, lay on average 0.60 eV higher in r²SCAN than in the RPA with G₀W₀'s edge, and 0.42 higher in HSE06 (20 and 14% of G₀W₀'s gap). DD-PBE0's and HISS's differed from the RPA's by 2 and 4% of it (root mean squares). No energy or level of this defect in an amorphous film was compared with a measurement, so those and their trends with composition are unchecked. We found no sound measured energy of a peroxide of In, Ga or Zn. In crystals, the enthalpies of making Li₂O₂, SrO₂ and BaO₂ from their metals' oxides and O₂ were compared with measured ones, at 298 K and with r²SCAN's harmonic modes. HSE06's were too high by 0.29 eV for each added O (a root mean square; 49% of their size), which misses our bar of 0.2 eV, DD-PBE0's by 49%, HISS's by 41% and r²SCAN's by 27%. HSE06's changes between metals were off by 17% of the measured changes, within our bar of 50%. HSE06's gap of amorphous InGaZnO₄ is 21% under measured ones, and DD-PBE0's and HISS's are 8 to 9% over."], "members": [{"member": "cell 1, site 148", "r²SCAN": -0.61, "HSE06": -0.85, "DD-PBE0": -1.39, "HISS": -1.23, "HSE06, relaxed": -0.88}, {"member": "cell 2, site 85", "r²SCAN": -1.18, "HSE06": -1.61, "DD-PBE0": -2.2, "HISS": -2.12, "HSE06, relaxed": -1.58}, {"member": "cell 3, site 163", "r²SCAN": -0.86, "HSE06": -1.17, "DD-PBE0": -1.73, "HISS": -1.65, "HSE06, relaxed": -1.18}, {"member": "cell 4, site 164", "r²SCAN": -0.61, "HSE06": -0.88, "DD-PBE0": -1.44, "HISS": -1.37, "HSE06, relaxed": -0.9}, {"member": "cell 5, site 141", "r²SCAN": -0.29, "HSE06": -0.53, "DD-PBE0": -1.1, "HISS": -1.04, "HSE06, relaxed": -0.54}, {"member": "cell 6, site 140", "r²SCAN": -0.61, "HSE06": -0.92, "DD-PBE0": -1.45, "HISS": -1.3, "HSE06, relaxed": -0.94}, {"member": "cell 7, site 84", "r²SCAN": -0.23, "HSE06": -0.4, "DD-PBE0": -0.86, "HISS": -0.58, "HSE06, relaxed": -0.43}, {"member": "cell 8, site 104", "r²SCAN": -1.34, "HSE06": -1.66, "DD-PBE0": -2.2, "HISS": -2.04, "HSE06, relaxed": -1.67}], "agreement": {"margin": 0.05, "all methods": {"on_each_member's_sign": {"agree": 8, "disagree": 0}, "on_each_pair's_order": {"agree": 24, "disagree": 1, "too_close_to_tell": 3}}, "HSE06 against r²SCAN": {"on_each_member's_sign": {"agree": 8, "disagree": 0}, "on_each_pair's_order": {"agree": 24, "disagree": 0, "too_close_to_tell": 4}, "mean_difference": -0.286, "mean_absolute_difference_as_percent_of_the_mean_size": 40.0, "mean_absolute_difference_in_changes_between_members_as_percent_of_their_mean_size": 19.0}, "DD-PBE0 against r²SCAN": {"on_each_member's_sign": {"agree": 8, "disagree": 0}, "on_each_pair's_order": {"agree": 24, "disagree": 0, "too_close_to_tell": 4}, "mean_difference": -0.83, "mean_absolute_difference_as_percent_of_the_mean_size": 115.9, "mean_absolute_difference_in_changes_between_members_as_percent_of_their_mean_size": 25.8}, "HISS against r²SCAN": {"on_each_member's_sign": {"agree": 8, "disagree": 0}, "on_each_pair's_order": {"agree": 24, "disagree": 1, "too_close_to_tell": 3}, "mean_difference": -0.7, "mean_absolute_difference_as_percent_of_the_mean_size": 97.7, "mean_absolute_difference_in_changes_between_members_as_percent_of_their_mean_size": 40.4}, "HSE06, relaxed against r²SCAN": {"on_each_member's_sign": {"agree": 8, "disagree": 0}, "on_each_pair's_order": {"agree": 25, "disagree": 0, "too_close_to_tell": 3}, "mean_difference": -0.299, "mean_absolute_difference_as_percent_of_the_mean_size": 41.7, "mean_absolute_difference_in_changes_between_members_as_percent_of_their_mean_size": 15.5}}}, {"quantity": "the level (−1/−2) from the conduction edge, in eV", "methods_and_checks": ["Plane-wave PAW DFT in our DFT code, in periodic amorphous cells of about 72 metal atoms that a learned potential quenched and r²SCAN relaxed. r²SCAN found the structures, and the hybrids are single points there. DD-PBE0 has 1/ε∞ of exact exchange, and HISS is a double range-separated hybrid. Each site is an O that was chosen beside its cell's widest void. \"HSE06, relaxed\" is no single point, but has each structure converged again in HSE06. At each charge DFT relaxed starting structures about the site. Where a first round of those gave a form of the wanted sort, with an even number of electrons, a learned potential proposed more. The lowest form of that sort was taken, which needn't be the lowest in the cell. Where hops were searched, it then settled, step by step, into any lower minimum that it reaches with its charge kept, either over less than 0.2 eV or, if that minimum is no hop away, by a way no higher than its lowest hop. The film wasn't annealed about it. The two added O stay bonded: as a molecule at 0, a superoxide at −1 and a peroxide at −2. Unlike other even forms, the molecule was relaxed with spin, as a triplet, and has to keep at least 1.4 of its spin of 2 on its own atoms. Two separate added O may lie lower, and so may the charge −4, as two oxide ions. The first starts lay within about 3.5 Å of the chosen O, and were followed wherever they relaxed to. No dispersion correction was added, which would lower a molecule's energy in the film. Its turning and rattling are treated as harmonic vibrations, which is crude in a wide void. A formation energy has the Fermi level at the same method's conduction edge, counts O from ½O₂ at rest, and has Kumagai and Oba's correction for a charge's images. A level (q/q′) is the Fermi level at which those charges' lowest forms tie. Unless they say otherwise, levels are counted from the same method's conduction edge in the perfect cell, with its atoms at rest, so a positive one is in the band. The valence edge is that cell's highest filled level, and a level under it means that the holes would rather be in the band. Two charges' forms may lie at different places, and what is calculated from both then includes the energy of that move. A site that has no such form, as one that traps nothing, has no value. At 30 sites of ten such defects in three compositions, r²SCAN's search was repeated with up to twice the starts and other random shakes. Of their 55 forms, 51 kept their energy within 0.05 eV. The other four differed by 0.3 to 0.5 eV (20 to 35% of r²SCAN's mean gap), two each way, so a search can miss a lower form. In cells four times as large, relaxed again in r²SCAN at the lower cutoff and with no new search, 55 formation energies moved by 0.13 eV, and 39 levels by 0.12 (root mean squares; both about 9% of that gap). Those of charged added O, of two holes and of two trapped electrons moved by up to 0.5. At the same structures, 16 r²SCAN levels differed in VASP by 0.04 eV, and 47 formation energies by 0.08 (root mean squares; 3 and 6% of that gap). From each method's conduction edge, 27 two-electron levels of added O, and of N, F or Cl in an O's place, lay on average 0.60 eV higher in r²SCAN than in the RPA with G₀W₀'s edge, and 0.42 higher in HSE06 (20 and 14% of G₀W₀'s gap). DD-PBE0's and HISS's differed from the RPA's by 2 and 4% of it (root mean squares). No energy or level of this defect in an amorphous film was compared with a measurement, so those and their trends with composition are unchecked. We found no sound measured energy of a peroxide of In, Ga or Zn. In crystals, the enthalpies of making Li₂O₂, SrO₂ and BaO₂ from their metals' oxides and O₂ were compared with measured ones, at 298 K and with r²SCAN's harmonic modes. HSE06's were too high by 0.29 eV for each added O (a root mean square; 49% of their size), which misses our bar of 0.2 eV, DD-PBE0's by 49%, HISS's by 41% and r²SCAN's by 27%. HSE06's changes between metals were off by 17% of the measured changes, within our bar of 50%. HSE06's gap of amorphous InGaZnO₄ is 21% under measured ones, and DD-PBE0's and HISS's are 8 to 9% over."], "members": [{"member": "cell 1, site 148", "r²SCAN": -0.27, "HSE06": -0.45, "DD-PBE0": -0.96, "HISS": -0.78, "HSE06, relaxed": -0.48}, {"member": "cell 2, site 85", "r²SCAN": -0.54, "HSE06": -0.76, "DD-PBE0": -1.3, "HISS": -1.16, "HSE06, relaxed": -0.79}, {"member": "cell 3, site 163", "r²SCAN": -0.51, "HSE06": -0.67, "DD-PBE0": -1.16, "HISS": -0.93, "HSE06, relaxed": -0.7}, {"member": "cell 4, site 164", "r²SCAN": -1.04, "HSE06": -1.23, "DD-PBE0": -1.76, "HISS": -1.55, "HSE06, relaxed": -1.26}, {"member": "cell 5, site 141", "note": "Its charges' forms lie 5.2 Å apart.", "r²SCAN": -0.53, "HSE06": -0.69, "DD-PBE0": -1.26, "HISS": -1.1, "HSE06, relaxed": -0.72}, {"member": "cell 6, site 140", "note": "Its charges' forms lie 6.4 Å apart.", "r²SCAN": -0.49, "HSE06": -0.7, "DD-PBE0": -1.28, "HISS": -1.14, "HSE06, relaxed": -0.72}, {"member": "cell 7, site 84", "note": "Its charges' forms lie 2.4 Å apart.", "r²SCAN": -0.53, "HSE06": -0.91, "DD-PBE0": -1.56, "HISS": -1.59, "HSE06, relaxed": -0.93}, {"member": "cell 8, site 104", "r²SCAN": -1.16, "HSE06": -1.43, "DD-PBE0": -1.98, "HISS": -1.86, "HSE06, relaxed": -1.45}], "agreement": {"margin": 0.05, "all methods": {"on_each_member's_sign": {"agree": 8, "disagree": 0}, "on_each_pair's_order": {"agree": 17, "disagree": 0, "too_close_to_tell": 11}}, "HSE06 against r²SCAN": {"on_each_member's_sign": {"agree": 8, "disagree": 0}, "on_each_pair's_order": {"agree": 18, "disagree": 0, "too_close_to_tell": 10}, "mean_difference": -0.221, "mean_absolute_difference_as_percent_of_the_mean_size": 34.9, "mean_absolute_difference_in_changes_between_members_as_percent_of_their_mean_size": 24.6}, "DD-PBE0 against r²SCAN": {"on_each_member's_sign": {"agree": 8, "disagree": 0}, "on_each_pair's_order": {"agree": 18, "disagree": 0, "too_close_to_tell": 10}, "mean_difference": -0.774, "mean_absolute_difference_as_percent_of_the_mean_size": 122.1, "mean_absolute_difference_in_changes_between_members_as_percent_of_their_mean_size": 39.1}, "HISS against r²SCAN": {"on_each_member's_sign": {"agree": 8, "disagree": 0}, "on_each_pair's_order": {"agree": 17, "disagree": 0, "too_close_to_tell": 11}, "mean_difference": -0.63, "mean_absolute_difference_as_percent_of_the_mean_size": 99.4, "mean_absolute_difference_in_changes_between_members_as_percent_of_their_mean_size": 65.0}, "HSE06, relaxed against r²SCAN": {"on_each_member's_sign": {"agree": 8, "disagree": 0}, "on_each_pair's_order": {"agree": 18, "disagree": 0, "too_close_to_tell": 10}, "mean_difference": -0.247, "mean_absolute_difference_as_percent_of_the_mean_size": 39.1, "mean_absolute_difference_in_changes_between_members_as_percent_of_their_mean_size": 23.2}}}, {"quantity": "the correlation energy U, which is the second electron's level less the first's, in eV", "methods_and_checks": ["Plane-wave PAW DFT in our DFT code, in periodic amorphous cells of about 72 metal atoms that a learned potential quenched and r²SCAN relaxed. r²SCAN found the structures, and the hybrids are single points there. DD-PBE0 has 1/ε∞ of exact exchange, and HISS is a double range-separated hybrid. Each site is an O that was chosen beside its cell's widest void. \"HSE06, relaxed\" is no single point, but has each structure converged again in HSE06. At each charge DFT relaxed starting structures about the site. Where a first round of those gave a form of the wanted sort, with an even number of electrons, a learned potential proposed more. The lowest form of that sort was taken, which needn't be the lowest in the cell. Where hops were searched, it then settled, step by step, into any lower minimum that it reaches with its charge kept, either over less than 0.2 eV or, if that minimum is no hop away, by a way no higher than its lowest hop. The film wasn't annealed about it. The two added O stay bonded: as a molecule at 0, a superoxide at −1 and a peroxide at −2. Unlike other even forms, the molecule was relaxed with spin, as a triplet, and has to keep at least 1.4 of its spin of 2 on its own atoms. Two separate added O may lie lower, and so may the charge −4, as two oxide ions. The first starts lay within about 3.5 Å of the chosen O, and were followed wherever they relaxed to. No dispersion correction was added, which would lower a molecule's energy in the film. Its turning and rattling are treated as harmonic vibrations, which is crude in a wide void. A formation energy has the Fermi level at the same method's conduction edge, counts O from ½O₂ at rest, and has Kumagai and Oba's correction for a charge's images. A level (q/q′) is the Fermi level at which those charges' lowest forms tie. Unless they say otherwise, levels are counted from the same method's conduction edge in the perfect cell, with its atoms at rest, so a positive one is in the band. The valence edge is that cell's highest filled level, and a level under it means that the holes would rather be in the band. Two charges' forms may lie at different places, and what is calculated from both then includes the energy of that move. A site that has no such form, as one that traps nothing, has no value. At 30 sites of ten such defects in three compositions, r²SCAN's search was repeated with up to twice the starts and other random shakes. Of their 55 forms, 51 kept their energy within 0.05 eV. The other four differed by 0.3 to 0.5 eV (20 to 35% of r²SCAN's mean gap), two each way, so a search can miss a lower form. In cells four times as large, relaxed again in r²SCAN at the lower cutoff and with no new search, 55 formation energies moved by 0.13 eV, and 39 levels by 0.12 (root mean squares; both about 9% of that gap). Those of charged added O, of two holes and of two trapped electrons moved by up to 0.5. At the same structures, 16 r²SCAN levels differed in VASP by 0.04 eV, and 47 formation energies by 0.08 (root mean squares; 3 and 6% of that gap). From each method's conduction edge, 27 two-electron levels of added O, and of N, F or Cl in an O's place, lay on average 0.60 eV higher in r²SCAN than in the RPA with G₀W₀'s edge, and 0.42 higher in HSE06 (20 and 14% of G₀W₀'s gap). DD-PBE0's and HISS's differed from the RPA's by 2 and 4% of it (root mean squares). No energy or level of this defect in an amorphous film was compared with a measurement, so those and their trends with composition are unchecked. We found no sound measured energy of a peroxide of In, Ga or Zn. In crystals, the enthalpies of making Li₂O₂, SrO₂ and BaO₂ from their metals' oxides and O₂ were compared with measured ones, at 298 K and with r²SCAN's harmonic modes. HSE06's were too high by 0.29 eV for each added O (a root mean square; 49% of their size), which misses our bar of 0.2 eV, DD-PBE0's by 49%, HISS's by 41% and r²SCAN's by 27%. HSE06's changes between metals were off by 17% of the measured changes, within our bar of 50%. HSE06's gap of amorphous InGaZnO₄ is 21% under measured ones, and DD-PBE0's and HISS's are 8 to 9% over."], "members": [{"member": "cell 1, site 148", "r²SCAN": 0.34, "HSE06": 0.41, "DD-PBE0": 0.43, "HISS": 0.45, "HSE06, relaxed": 0.41}, {"member": "cell 2, site 85", "r²SCAN": 0.64, "HSE06": 0.85, "DD-PBE0": 0.9, "HISS": 0.96, "HSE06, relaxed": 0.79}, {"member": "cell 3, site 163", "r²SCAN": 0.35, "HSE06": 0.5, "DD-PBE0": 0.57, "HISS": 0.71, "HSE06, relaxed": 0.49}, {"member": "cell 4, site 164", "r²SCAN": -0.43, "HSE06": -0.35, "DD-PBE0": -0.32, "HISS": -0.18, "HSE06, relaxed": -0.36}, {"member": "cell 5, site 141", "note": "Its charges' forms lie up to 5.6 Å apart.", "r²SCAN": -0.24, "HSE06": -0.17, "DD-PBE0": -0.16, "HISS": -0.06, "HSE06, relaxed": -0.17}, {"member": "cell 6, site 140", "note": "Its charges' forms lie up to 6.4 Å apart.", "r²SCAN": 0.11, "HSE06": 0.22, "DD-PBE0": 0.18, "HISS": 0.16, "HSE06, relaxed": 0.21}, {"member": "cell 7, site 84", "note": "Its charges' forms lie up to 2.4 Å apart.", "r²SCAN": -0.29, "HSE06": -0.51, "DD-PBE0": -0.7, "HISS": -1.02, "HSE06, relaxed": -0.51}, {"member": "cell 8, site 104", "r²SCAN": 0.18, "HSE06": 0.24, "DD-PBE0": 0.22, "HISS": 0.18, "HSE06, relaxed": 0.22}], "agreement": {"margin": 0.05, "all methods": {"on_each_member's_sign": {"agree": 8, "disagree": 0}, "on_each_pair's_order": {"agree": 24, "disagree": 1, "too_close_to_tell": 3}}, "HSE06 against r²SCAN": {"on_each_member's_sign": {"agree": 8, "disagree": 0}, "on_each_pair's_order": {"agree": 24, "disagree": 1, "too_close_to_tell": 3}, "mean_difference": 0.0662, "mean_absolute_difference_as_percent_of_the_mean_size": 37.6, "mean_absolute_difference_in_changes_between_members_as_percent_of_their_mean_size": 28.7}, "DD-PBE0 against r²SCAN": {"on_each_member's_sign": {"agree": 8, "disagree": 0}, "on_each_pair's_order": {"agree": 24, "disagree": 1, "too_close_to_tell": 3}, "mean_difference": 0.0575, "mean_absolute_difference_as_percent_of_the_mean_size": 49.6, "mean_absolute_difference_in_changes_between_members_as_percent_of_their_mean_size": 45.8}, "HISS against r²SCAN": {"on_each_member's_sign": {"agree": 8, "disagree": 0}, "on_each_pair's_order": {"agree": 24, "disagree": 1, "too_close_to_tell": 3}, "mean_difference": 0.0675, "mean_absolute_difference_as_percent_of_the_mean_size": 77.5, "mean_absolute_difference_in_changes_between_members_as_percent_of_their_mean_size": 79.2}, "HSE06, relaxed against r²SCAN": {"on_each_member's_sign": {"agree": 8, "disagree": 0}, "on_each_pair's_order": {"agree": 24, "disagree": 1, "too_close_to_tell": 3}, "mean_difference": 0.0525, "mean_absolute_difference_as_percent_of_the_mean_size": 33.3, "mean_absolute_difference_in_changes_between_members_as_percent_of_their_mean_size": 25.4}}}, {"quantity": "the formation energy at charge 0, in eV", "methods_and_checks": ["Plane-wave PAW DFT in our DFT code, in periodic amorphous cells of about 72 metal atoms that a learned potential quenched and r²SCAN relaxed. r²SCAN found the structures, and the hybrids are single points there. DD-PBE0 has 1/ε∞ of exact exchange, and HISS is a double range-separated hybrid. Each site is an O that was chosen beside its cell's widest void. \"HSE06, relaxed\" is no single point, but has each structure converged again in HSE06. At each charge DFT relaxed starting structures about the site. Where a first round of those gave a form of the wanted sort, with an even number of electrons, a learned potential proposed more. The lowest form of that sort was taken, which needn't be the lowest in the cell. Where hops were searched, it then settled, step by step, into any lower minimum that it reaches with its charge kept, either over less than 0.2 eV or, if that minimum is no hop away, by a way no higher than its lowest hop. The film wasn't annealed about it. The two added O stay bonded: as a molecule at 0, a superoxide at −1 and a peroxide at −2. Unlike other even forms, the molecule was relaxed with spin, as a triplet, and has to keep at least 1.4 of its spin of 2 on its own atoms. Two separate added O may lie lower, and so may the charge −4, as two oxide ions. The first starts lay within about 3.5 Å of the chosen O, and were followed wherever they relaxed to. No dispersion correction was added, which would lower a molecule's energy in the film. Its turning and rattling are treated as harmonic vibrations, which is crude in a wide void. A formation energy has the Fermi level at the same method's conduction edge, counts O from ½O₂ at rest, and has Kumagai and Oba's correction for a charge's images. A level (q/q′) is the Fermi level at which those charges' lowest forms tie. Unless they say otherwise, levels are counted from the same method's conduction edge in the perfect cell, with its atoms at rest, so a positive one is in the band. The valence edge is that cell's highest filled level, and a level under it means that the holes would rather be in the band. Two charges' forms may lie at different places, and what is calculated from both then includes the energy of that move. A site that has no such form, as one that traps nothing, has no value. At 30 sites of ten such defects in three compositions, r²SCAN's search was repeated with up to twice the starts and other random shakes. Of their 55 forms, 51 kept their energy within 0.05 eV. The other four differed by 0.3 to 0.5 eV (20 to 35% of r²SCAN's mean gap), two each way, so a search can miss a lower form. In cells four times as large, relaxed again in r²SCAN at the lower cutoff and with no new search, 55 formation energies moved by 0.13 eV, and 39 levels by 0.12 (root mean squares; both about 9% of that gap). Those of charged added O, of two holes and of two trapped electrons moved by up to 0.5. At the same structures, 16 r²SCAN levels differed in VASP by 0.04 eV, and 47 formation energies by 0.08 (root mean squares; 3 and 6% of that gap). From each method's conduction edge, 27 two-electron levels of added O, and of N, F or Cl in an O's place, lay on average 0.60 eV higher in r²SCAN than in the RPA with G₀W₀'s edge, and 0.42 higher in HSE06 (20 and 14% of G₀W₀'s gap). DD-PBE0's and HISS's differed from the RPA's by 2 and 4% of it (root mean squares). No energy or level of this defect in an amorphous film was compared with a measurement, so those and their trends with composition are unchecked. We found no sound measured energy of a peroxide of In, Ga or Zn. In crystals, the enthalpies of making Li₂O₂, SrO₂ and BaO₂ from their metals' oxides and O₂ were compared with measured ones, at 298 K and with r²SCAN's harmonic modes. HSE06's were too high by 0.29 eV for each added O (a root mean square; 49% of their size), which misses our bar of 0.2 eV, DD-PBE0's by 49%, HISS's by 41% and r²SCAN's by 27%. HSE06's changes between metals were off by 17% of the measured changes, within our bar of 50%. HSE06's gap of amorphous InGaZnO₄ is 21% under measured ones, and DD-PBE0's and HISS's are 8 to 9% over."], "members": [{"member": "cell 1, site 148", "r²SCAN": -0.09, "HSE06": 0.2, "DD-PBE0": 0.19, "HISS": 0.15, "HSE06, relaxed": 0.2}, {"member": "cell 2, site 85", "r²SCAN": 0.53, "HSE06": 1.15, "DD-PBE0": 1.18, "HISS": 1.25, "HSE06, relaxed": 1.09}, {"member": "cell 3, site 163", "r²SCAN": 0.74, "HSE06": 1.19, "DD-PBE0": 1.14, "HISS": 1.09, "HSE06, relaxed": 1.18}, {"member": "cell 4, site 164", "r²SCAN": 0.43, "HSE06": 0.81, "DD-PBE0": 0.76, "HISS": 0.69, "HSE06, relaxed": 0.79}, {"member": "cell 5, site 141", "r²SCAN": 0.06, "HSE06": 0.4, "DD-PBE0": 0.38, "HISS": 0.35, "HSE06, relaxed": 0.4}, {"member": "cell 6, site 140", "r²SCAN": 0.29, "HSE06": 0.71, "DD-PBE0": 0.68, "HISS": 0.65, "HSE06, relaxed": 0.7}, {"member": "cell 7, site 84", "r²SCAN": 0.11, "HSE06": 0.46, "DD-PBE0": 0.4, "HISS": 0.3, "HSE06, relaxed": 0.49}, {"member": "cell 8, site 104", "r²SCAN": 0.4, "HSE06": 0.85, "DD-PBE0": 0.83, "HISS": 0.84, "HSE06, relaxed": 0.83}], "agreement": {"margin": 0.05, "all methods": {"on_each_member's_sign": {"agree": 7, "disagree": 1}, "on_each_pair's_order": {"agree": 24, "disagree": 1, "too_close_to_tell": 3}}, "HSE06 against r²SCAN": {"on_each_member's_sign": {"agree": 7, "disagree": 1}, "on_each_pair's_order": {"agree": 25, "disagree": 0, "too_close_to_tell": 3}, "mean_difference": 0.412, "mean_absolute_difference_as_percent_of_the_mean_size": 124.5, "mean_absolute_difference_in_changes_between_members_as_percent_of_their_mean_size": 34.7}, "DD-PBE0 against r²SCAN": {"on_each_member's_sign": {"agree": 7, "disagree": 1}, "on_each_pair's_order": {"agree": 25, "disagree": 0, "too_close_to_tell": 3}, "mean_difference": 0.386, "mean_absolute_difference_as_percent_of_the_mean_size": 116.6, "mean_absolute_difference_in_changes_between_members_as_percent_of_their_mean_size": 38.9}, "HISS against r²SCAN": {"on_each_member's_sign": {"agree": 7, "disagree": 1}, "on_each_pair's_order": {"agree": 24, "disagree": 1, "too_close_to_tell": 3}, "mean_difference": 0.356, "mean_absolute_difference_as_percent_of_the_mean_size": 107.5, "mean_absolute_difference_in_changes_between_members_as_percent_of_their_mean_size": 54.9}, "HSE06, relaxed against r²SCAN": {"on_each_member's_sign": {"agree": 7, "disagree": 1}, "on_each_pair's_order": {"agree": 26, "disagree": 0, "too_close_to_tell": 2}, "mean_difference": 0.401, "mean_absolute_difference_as_percent_of_the_mean_size": 121.1, "mean_absolute_difference_in_changes_between_members_as_percent_of_their_mean_size": 28.5}}}, {"quantity": "the formation energy at charge −1, in eV", "methods_and_checks": ["Plane-wave PAW DFT in our DFT code, in periodic amorphous cells of about 72 metal atoms that a learned potential quenched and r²SCAN relaxed. r²SCAN found the structures, and the hybrids are single points there. DD-PBE0 has 1/ε∞ of exact exchange, and HISS is a double range-separated hybrid. Each site is an O that was chosen beside its cell's widest void. \"HSE06, relaxed\" is no single point, but has each structure converged again in HSE06. At each charge DFT relaxed starting structures about the site. Where a first round of those gave a form of the wanted sort, with an even number of electrons, a learned potential proposed more. The lowest form of that sort was taken, which needn't be the lowest in the cell. Where hops were searched, it then settled, step by step, into any lower minimum that it reaches with its charge kept, either over less than 0.2 eV or, if that minimum is no hop away, by a way no higher than its lowest hop. The film wasn't annealed about it. The two added O stay bonded: as a molecule at 0, a superoxide at −1 and a peroxide at −2. Unlike other even forms, the molecule was relaxed with spin, as a triplet, and has to keep at least 1.4 of its spin of 2 on its own atoms. Two separate added O may lie lower, and so may the charge −4, as two oxide ions. The first starts lay within about 3.5 Å of the chosen O, and were followed wherever they relaxed to. No dispersion correction was added, which would lower a molecule's energy in the film. Its turning and rattling are treated as harmonic vibrations, which is crude in a wide void. A formation energy has the Fermi level at the same method's conduction edge, counts O from ½O₂ at rest, and has Kumagai and Oba's correction for a charge's images. A level (q/q′) is the Fermi level at which those charges' lowest forms tie. Unless they say otherwise, levels are counted from the same method's conduction edge in the perfect cell, with its atoms at rest, so a positive one is in the band. The valence edge is that cell's highest filled level, and a level under it means that the holes would rather be in the band. Two charges' forms may lie at different places, and what is calculated from both then includes the energy of that move. A site that has no such form, as one that traps nothing, has no value. At 30 sites of ten such defects in three compositions, r²SCAN's search was repeated with up to twice the starts and other random shakes. Of their 55 forms, 51 kept their energy within 0.05 eV. The other four differed by 0.3 to 0.5 eV (20 to 35% of r²SCAN's mean gap), two each way, so a search can miss a lower form. In cells four times as large, relaxed again in r²SCAN at the lower cutoff and with no new search, 55 formation energies moved by 0.13 eV, and 39 levels by 0.12 (root mean squares; both about 9% of that gap). Those of charged added O, of two holes and of two trapped electrons moved by up to 0.5. At the same structures, 16 r²SCAN levels differed in VASP by 0.04 eV, and 47 formation energies by 0.08 (root mean squares; 3 and 6% of that gap). From each method's conduction edge, 27 two-electron levels of added O, and of N, F or Cl in an O's place, lay on average 0.60 eV higher in r²SCAN than in the RPA with G₀W₀'s edge, and 0.42 higher in HSE06 (20 and 14% of G₀W₀'s gap). DD-PBE0's and HISS's differed from the RPA's by 2 and 4% of it (root mean squares). No energy or level of this defect in an amorphous film was compared with a measurement, so those and their trends with composition are unchecked. We found no sound measured energy of a peroxide of In, Ga or Zn. In crystals, the enthalpies of making Li₂O₂, SrO₂ and BaO₂ from their metals' oxides and O₂ were compared with measured ones, at 298 K and with r²SCAN's harmonic modes. HSE06's were too high by 0.29 eV for each added O (a root mean square; 49% of their size), which misses our bar of 0.2 eV, DD-PBE0's by 49%, HISS's by 41% and r²SCAN's by 27%. HSE06's changes between metals were off by 17% of the measured changes, within our bar of 50%. HSE06's gap of amorphous InGaZnO₄ is 21% under measured ones, and DD-PBE0's and HISS's are 8 to 9% over."], "members": [{"member": "cell 1, site 148", "r²SCAN": -0.7, "HSE06": -0.65, "DD-PBE0": -1.2, "HISS": -1.08, "HSE06, relaxed": -0.68}, {"member": "cell 2, site 85", "r²SCAN": -0.65, "HSE06": -0.46, "DD-PBE0": -1.02, "HISS": -0.87, "HSE06, relaxed": -0.49}, {"member": "cell 3, site 163", "r²SCAN": -0.12, "HSE06": 0.02, "DD-PBE0": -0.58, "HISS": -0.56, "HSE06, relaxed": -0.01}, {"member": "cell 4, site 164", "r²SCAN": -0.18, "HSE06": -0.07, "DD-PBE0": -0.68, "HISS": -0.68, "HSE06, relaxed": -0.1}, {"member": "cell 5, site 141", "r²SCAN": -0.23, "HSE06": -0.12, "DD-PBE0": -0.72, "HISS": -0.69, "HSE06, relaxed": -0.15}, {"member": "cell 6, site 140", "r²SCAN": -0.32, "HSE06": -0.21, "DD-PBE0": -0.77, "HISS": -0.65, "HSE06, relaxed": -0.24}, {"member": "cell 7, site 84", "r²SCAN": -0.12, "HSE06": 0.06, "DD-PBE0": -0.46, "HISS": -0.27, "HSE06, relaxed": 0.06}, {"member": "cell 8, site 104", "r²SCAN": -0.94, "HSE06": -0.81, "DD-PBE0": -1.37, "HISS": -1.2, "HSE06, relaxed": -0.84}], "agreement": {"margin": 0.05, "all methods": {"on_each_member's_sign": {"agree": 6, "disagree": 1, "too_close_to_tell": 1}, "on_each_pair's_order": {"agree": 23, "disagree": 0, "too_close_to_tell": 5}}, "HSE06 against r²SCAN": {"on_each_member's_sign": {"agree": 6, "disagree": 1, "too_close_to_tell": 1}, "on_each_pair's_order": {"agree": 25, "disagree": 0, "too_close_to_tell": 3}, "mean_difference": 0.127, "mean_absolute_difference_as_percent_of_the_mean_size": 31.3, "mean_absolute_difference_in_changes_between_members_as_percent_of_their_mean_size": 14.2}, "DD-PBE0 against r²SCAN": {"on_each_member's_sign": {"agree": 8, "disagree": 0}, "on_each_pair's_order": {"agree": 24, "disagree": 0, "too_close_to_tell": 4}, "mean_difference": -0.443, "mean_absolute_difference_as_percent_of_the_mean_size": 108.6, "mean_absolute_difference_in_changes_between_members_as_percent_of_their_mean_size": 19.3}, "HISS against r²SCAN": {"on_each_member's_sign": {"agree": 8, "disagree": 0}, "on_each_pair's_order": {"agree": 23, "disagree": 0, "too_close_to_tell": 5}, "mean_difference": -0.343, "mean_absolute_difference_as_percent_of_the_mean_size": 84.0, "mean_absolute_difference_in_changes_between_members_as_percent_of_their_mean_size": 41.8}, "HSE06, relaxed against r²SCAN": {"on_each_member's_sign": {"agree": 6, "disagree": 1, "too_close_to_tell": 1}, "on_each_pair's_order": {"agree": 25, "disagree": 0, "too_close_to_tell": 3}, "mean_difference": 0.101, "mean_absolute_difference_as_percent_of_the_mean_size": 24.8, "mean_absolute_difference_in_changes_between_members_as_percent_of_their_mean_size": 16.1}}}, {"quantity": "the formation energy at charge −2, in eV", "methods_and_checks": ["Plane-wave PAW DFT in our DFT code, in periodic amorphous cells of about 72 metal atoms that a learned potential quenched and r²SCAN relaxed. r²SCAN found the structures, and the hybrids are single points there. DD-PBE0 has 1/ε∞ of exact exchange, and HISS is a double range-separated hybrid. Each site is an O that was chosen beside its cell's widest void. \"HSE06, relaxed\" is no single point, but has each structure converged again in HSE06. At each charge DFT relaxed starting structures about the site. Where a first round of those gave a form of the wanted sort, with an even number of electrons, a learned potential proposed more. The lowest form of that sort was taken, which needn't be the lowest in the cell. Where hops were searched, it then settled, step by step, into any lower minimum that it reaches with its charge kept, either over less than 0.2 eV or, if that minimum is no hop away, by a way no higher than its lowest hop. The film wasn't annealed about it. The two added O stay bonded: as a molecule at 0, a superoxide at −1 and a peroxide at −2. Unlike other even forms, the molecule was relaxed with spin, as a triplet, and has to keep at least 1.4 of its spin of 2 on its own atoms. Two separate added O may lie lower, and so may the charge −4, as two oxide ions. The first starts lay within about 3.5 Å of the chosen O, and were followed wherever they relaxed to. No dispersion correction was added, which would lower a molecule's energy in the film. Its turning and rattling are treated as harmonic vibrations, which is crude in a wide void. A formation energy has the Fermi level at the same method's conduction edge, counts O from ½O₂ at rest, and has Kumagai and Oba's correction for a charge's images. A level (q/q′) is the Fermi level at which those charges' lowest forms tie. Unless they say otherwise, levels are counted from the same method's conduction edge in the perfect cell, with its atoms at rest, so a positive one is in the band. The valence edge is that cell's highest filled level, and a level under it means that the holes would rather be in the band. Two charges' forms may lie at different places, and what is calculated from both then includes the energy of that move. A site that has no such form, as one that traps nothing, has no value. At 30 sites of ten such defects in three compositions, r²SCAN's search was repeated with up to twice the starts and other random shakes. Of their 55 forms, 51 kept their energy within 0.05 eV. The other four differed by 0.3 to 0.5 eV (20 to 35% of r²SCAN's mean gap), two each way, so a search can miss a lower form. In cells four times as large, relaxed again in r²SCAN at the lower cutoff and with no new search, 55 formation energies moved by 0.13 eV, and 39 levels by 0.12 (root mean squares; both about 9% of that gap). Those of charged added O, of two holes and of two trapped electrons moved by up to 0.5. At the same structures, 16 r²SCAN levels differed in VASP by 0.04 eV, and 47 formation energies by 0.08 (root mean squares; 3 and 6% of that gap). From each method's conduction edge, 27 two-electron levels of added O, and of N, F or Cl in an O's place, lay on average 0.60 eV higher in r²SCAN than in the RPA with G₀W₀'s edge, and 0.42 higher in HSE06 (20 and 14% of G₀W₀'s gap). DD-PBE0's and HISS's differed from the RPA's by 2 and 4% of it (root mean squares). No energy or level of this defect in an amorphous film was compared with a measurement, so those and their trends with composition are unchecked. We found no sound measured energy of a peroxide of In, Ga or Zn. In crystals, the enthalpies of making Li₂O₂, SrO₂ and BaO₂ from their metals' oxides and O₂ were compared with measured ones, at 298 K and with r²SCAN's harmonic modes. HSE06's were too high by 0.29 eV for each added O (a root mean square; 49% of their size), which misses our bar of 0.2 eV, DD-PBE0's by 49%, HISS's by 41% and r²SCAN's by 27%. HSE06's changes between metals were off by 17% of the measured changes, within our bar of 50%. HSE06's gap of amorphous InGaZnO₄ is 21% under measured ones, and DD-PBE0's and HISS's are 8 to 9% over."], "members": [{"member": "cell 1, site 148", "r²SCAN": -0.97, "HSE06": -1.09, "DD-PBE0": -2.16, "HISS": -1.86, "HSE06, relaxed": -1.15}, {"member": "cell 2, site 85", "r²SCAN": -1.18, "HSE06": -1.21, "DD-PBE0": -2.32, "HISS": -2.03, "HSE06, relaxed": -1.28}, {"member": "cell 3, site 163", "r²SCAN": -0.63, "HSE06": -0.65, "DD-PBE0": -1.74, "HISS": -1.49, "HSE06, relaxed": -0.71}, {"member": "cell 4, site 164", "r²SCAN": -1.22, "HSE06": -1.29, "DD-PBE0": -2.45, "HISS": -2.22, "HSE06, relaxed": -1.36}, {"member": "cell 5, site 141", "r²SCAN": -0.76, "HSE06": -0.82, "DD-PBE0": -1.98, "HISS": -1.79, "HSE06, relaxed": -0.87}, {"member": "cell 6, site 140", "r²SCAN": -0.81, "HSE06": -0.91, "DD-PBE0": -2.05, "HISS": -1.79, "HSE06, relaxed": -0.96}, {"member": "cell 7, site 84", "r²SCAN": -0.65, "HSE06": -0.85, "DD-PBE0": -2.02, "HISS": -1.87, "HSE06, relaxed": -0.87}, {"member": "cell 8, site 104", "r²SCAN": -2.1, "HSE06": -2.23, "DD-PBE0": -3.35, "HISS": -3.06, "HSE06, relaxed": -2.28}], "agreement": {"margin": 0.05, "all methods": {"on_each_member's_sign": {"agree": 8, "disagree": 0}, "on_each_pair's_order": {"agree": 22, "disagree": 2, "too_close_to_tell": 4}}, "HSE06 against r²SCAN": {"on_each_member's_sign": {"agree": 8, "disagree": 0}, "on_each_pair's_order": {"agree": 24, "disagree": 0, "too_close_to_tell": 4}, "mean_difference": -0.0912, "mean_absolute_difference_as_percent_of_the_mean_size": 8.8, "mean_absolute_difference_in_changes_between_members_as_percent_of_their_mean_size": 13.5}, "DD-PBE0 against r²SCAN": {"on_each_member's_sign": {"agree": 8, "disagree": 0}, "on_each_pair's_order": {"agree": 23, "disagree": 0, "too_close_to_tell": 5}, "mean_difference": -1.22, "mean_absolute_difference_as_percent_of_the_mean_size": 117.2, "mean_absolute_difference_in_changes_between_members_as_percent_of_their_mean_size": 17.4}, "HISS against r²SCAN": {"on_each_member's_sign": {"agree": 8, "disagree": 0}, "on_each_pair's_order": {"agree": 22, "disagree": 2, "too_close_to_tell": 4}, "mean_difference": -0.974, "mean_absolute_difference_as_percent_of_the_mean_size": 93.6, "mean_absolute_difference_in_changes_between_members_as_percent_of_their_mean_size": 26.0}, "HSE06, relaxed against r²SCAN": {"on_each_member's_sign": {"agree": 8, "disagree": 0}, "on_each_pair's_order": {"agree": 24, "disagree": 0, "too_close_to_tell": 4}, "mean_difference": -0.145, "mean_absolute_difference_as_percent_of_the_mean_size": 13.9, "mean_absolute_difference_in_changes_between_members_as_percent_of_their_mean_size": 11.0}}}]}